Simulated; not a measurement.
{"formula": "BaF3", "space_group": "R-3m", "property": "magnetocrystalline anisotropy and orbital moments", "method": {"name": "r²SCAN with spin–orbit coupling, by second variation with a local stand-in for r²SCAN's exchange–correlation kernel in the spins' response", "program": "dft", "known_error": "Our tests hardly cover such a crystal, and so don't give its error."}, "notes": ["These values belong to the calculated collinear order, which may well not be the real one, and another order would have others.", "Orbital moments are means over a site's atoms, within atomic spheres, in second variation, and positive where parallel to the atom's spin.", "The finest k-mesh has 600 points, with 76 empty bands and a smearing of 0.05 eV.", "The remaining notes are on the crystal's structure and ground state.", "Where the moments lie on non-metals, the gap in r²SCAN can be far narrower than a hybrid functional's.", "r²SCAN can choose the wrong magnetic order, or give one to a crystal that really has none."], "caution": "Some of these results are doubtful; see the notes after them.", "values": {"anisotropy_constant_MJ_per_m3": 0.05, "anisotropy_energy_meV_per_magnetic_atom": 0.019, "easy_axis": "[−0.28 −0.14 1]", "hard_axis": "[1 0.50 0.05]", "direction_is_clear_of_the_known_error": false, "orbital_moments_μB": {"spins along [−0.28 −0.14 1]": {"F1": 0.0, "F2": 0.0}, "spins along b": {"F1": 0.006, "F2": 0.002}}}, "structure": {"cell": {"a": 4.618, "c": 9.786}, "sites": [["Ba", "3a", 0, 0, 0], ["F", "3b", 0, 0, 0.5], ["F", "6c", 0, 0, 0.2732]], "relaxed_in": "r²SCAN", "starting_structure": "a calculated one from the Materials Project"}, "ground_state": {"method": "r²SCAN", "program": "dft", "energy_above_hull_meV_per_atom": 13, "magnetic_order": "antiferromagnetic", "kind_of_order_is_decided_in_this_method": false}, "notes_on_the_results": {"notes": ["In the calculated order, spins are opposed in 1/3 of the F1–F1 pairs at 4.21 Å and in 2/3 at 4.62 Å. An element's sites are numbered as they come in the structure. The real crystal's pattern can be another.", "These values may be far off, even in sign, since it is an insulator in which F's moment isn't that of a d shell.", "Spin–orbit coupling is added to the collinear state by second variation. In r²SCAN the spin moments within atomic spheres are F1 ±0.60, F2 ±0.20 μB. Without spin–orbit coupling, and on a rough k-mesh, the gap is about 1.7 eV.", "The easiest direction comes out as [−0.28 −0.14 1]. Spins along b cost 0.0189 meV per magnetic atom more, and along [1 0.50 0.05], the hardest, 0.0242. The barrier between the first two is K = 0.050 MJ/m³. K is less than semilocal functionals usually miss by in an insulator, so which direction is easier isn't settled.", "In meV per magnetic atom, the energy along b less that along [−0.28 −0.14 1] is made of +0.0171 from spin–orbit coupling in second variation and +0.0018 from the dipolar fields of every atom's moment, an anion's too (without a sample's shape). Half the change in each element's spin–orbit energy is Ba +0.0000, F +0.0171. That splits what two elements cause together equally between them, and would add up to the first part if second order were exact.", "The anisotropy is for 0 K, and includes the dipolar energy. We haven't tested the orbital moments against measurements. The anisotropy belongs to the distorted crystal, and can be quite different in space group I4/mmm, with which the relaxation began.", "The remaining notes are on the crystal's structure and ground state.", "The crystal's relaxation began in space group I4/mmm with 4 atoms in the primitive cell, and didn't keep that symmetry.", "The magnetic order is undecided, since the lowest states are too close to rank with confidence.", "The gap depends on the order: in r²SCAN and on the same k-points, another state, with a net moment of 1.0 μB per formula unit, has a gap that is 0.25 eV narrower."]}, "run_times": {"this_property": ["r²SCAN single point with force-theorem magnetic anisotropy (8 atoms, 75 k-points, spin-polarised): 34 s on 4 vCPUs (Intel Xeon).", "r²SCAN single point with force-theorem magnetic anisotropy (8 atoms, 75 k-points, 600-point k-mesh for the non-self-consistent bands, spin-polarised): 16 s on 16 vCPUs (AMD EPYC).", "pymatgen, Ewald sums of magnetic dipoles: 1 s on 4 vCPUs (AMD EPYC).", "Together these used 6.6 vCPU-minutes."]}}